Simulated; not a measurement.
{"series": "on AlN(10-10), with one NH₂ on each top Al and one H on each top N: a precursor of Si binds at N–H and loses NMe₂ as HNMe₂", "what_changes": "the rest of the precursor", "about": "These values are gathered from the members' own records, and the series may have further members that aren't given here. A pair of members is compared in the methods that have both. The methods disagree on it if two put it in opposite orders, each by more than any stated margin, and it's otherwise too close to tell if one is within that margin. Signs are counted likewise. A percentage is null where the mean size is within the margin. Agreement between methods doesn't show that they're right.", "quantities": [{"quantity": "the barrier from the lowest earlier minimum on the surface to the saddle, in eV", "methods_and_checks": ["Plane-wave PAW DFT on slabs in the DFT code, with no zero-point terms. A learned potential proposed the structures, r²SCAN+rVV10 converged them, and any other method is a single point on those. This sort of step missed our check against measurements. Against 4 measured apparent activation energies, of silanes with silica's OH and of water with Al–CH₃, with zero-point terms added, r²SCAN+rVV10 was off by 0.27 eV on average (31% of their mean size), and too low in 2. On the same structures the error was 0.26 eV (30%) in HSE06-D3(BJ), 0.28 eV (33%) in rev-vdW-DF2, 0.48 eV (56%) in RPBE. Of 5 differences over 0.3 eV between those cases, r²SCAN+rVV10 had the right sign in 3, and was off by 0.45 eV (55%) on average. One reference was measured in supercritical CO₂, and one is our slope through two measured rates. No barrier of a metal precursor, or on a nitride, was checked. As a rough test of energies, one molecule's ligand exchanges in r²SCAN+rVV10 released this share of a whole cycle's measured heat, which includes the film's condensation: 72% for Al₂O₃. RPBE has no dispersion term, so can put a state that dispersion binds, as it does a large adsorbed molecule, far too high. The methods' agreement is therefore also counted without it."], "members": [{"member": "SiH(NMe₂)₃", "note": "Its own record lists a doubt.", "r²SCAN+rVV10": 1.31, "HSE06-D3(BJ)": 1.29, "rev-vdW-DF2": 1.32, "RPBE": 2.07, "ωB97M-V": 1.52}, {"member": "SiMe₃(NMe₂)", "r²SCAN+rVV10": 1.87, "HSE06-D3(BJ)": 1.88, "rev-vdW-DF2": 1.81, "RPBE": 2.27, "ωB97M-V": 1.98}], "agreement": {"margin": 0.03, "all methods but RPBE": {"on_each_member's_sign": {"agree": 2, "disagree": 0}, "on_each_pair's_order": {"agree": 1, "disagree": 0}}, "all methods": {"on_each_member's_sign": {"agree": 2, "disagree": 0}, "on_each_pair's_order": {"agree": 1, "disagree": 0}}, "HSE06-D3(BJ) against r²SCAN+rVV10": {"on_each_member's_sign": {"agree": 2, "disagree": 0}, "on_each_pair's_order": {"agree": 1, "disagree": 0}, "mean_difference": -0.005, "mean_absolute_difference_as_percent_of_the_mean_size": 0.9, "mean_absolute_difference_in_changes_between_members_as_percent_of_their_mean_size": 5.4}, "rev-vdW-DF2 against r²SCAN+rVV10": {"on_each_member's_sign": {"agree": 2, "disagree": 0}, "on_each_pair's_order": {"agree": 1, "disagree": 0}, "mean_difference": -0.025, "mean_absolute_difference_as_percent_of_the_mean_size": 2.2, "mean_absolute_difference_in_changes_between_members_as_percent_of_their_mean_size": 12.5}, "ωB97M-V against r²SCAN+rVV10": {"on_each_member's_sign": {"agree": 2, "disagree": 0}, "on_each_pair's_order": {"agree": 1, "disagree": 0}, "mean_difference": 0.16, "mean_absolute_difference_as_percent_of_the_mean_size": 10.1, "mean_absolute_difference_in_changes_between_members_as_percent_of_their_mean_size": 17.9}, "RPBE against r²SCAN+rVV10": {"on_each_member's_sign": {"agree": 2, "disagree": 0}, "on_each_pair's_order": {"agree": 1, "disagree": 0}, "mean_difference": 0.58, "mean_absolute_difference_as_percent_of_the_mean_size": 36.5, "mean_absolute_difference_in_changes_between_members_as_percent_of_their_mean_size": 64.3}}}, {"quantity": "the largest rise on the whole way from the reactants to the products, any desorption included, in eV", "methods_and_checks": ["Plane-wave PAW DFT on slabs in the DFT code, with no zero-point terms. A learned potential proposed the structures, r²SCAN+rVV10 converged them, and any other method is a single point on those. This sort of step missed our check against measurements. Against 4 measured apparent activation energies, of silanes with silica's OH and of water with Al–CH₃, with zero-point terms added, r²SCAN+rVV10 was off by 0.27 eV on average (31% of their mean size), and too low in 2. On the same structures the error was 0.26 eV (30%) in HSE06-D3(BJ), 0.28 eV (33%) in rev-vdW-DF2, 0.48 eV (56%) in RPBE. Of 5 differences over 0.3 eV between those cases, r²SCAN+rVV10 had the right sign in 3, and was off by 0.45 eV (55%) on average. One reference was measured in supercritical CO₂, and one is our slope through two measured rates. No barrier of a metal precursor, or on a nitride, was checked. As a rough test of energies, one molecule's ligand exchanges in r²SCAN+rVV10 released this share of a whole cycle's measured heat, which includes the film's condensation: 72% for Al₂O₃. RPBE has no dispersion term, so can put a state that dispersion binds, as it does a large adsorbed molecule, far too high. The methods' agreement is therefore also counted without it."], "members": [{"member": "SiH(NMe₂)₃", "note": "Its own record lists a doubt.", "r²SCAN+rVV10": 1.31, "HSE06-D3(BJ)": 1.29, "rev-vdW-DF2": 1.32, "RPBE": 2.6, "ωB97M-V": 1.52}, {"member": "SiMe₃(NMe₂)", "r²SCAN+rVV10": 1.87, "HSE06-D3(BJ)": 1.88, "rev-vdW-DF2": 1.81, "RPBE": 2.63, "ωB97M-V": 1.98}], "agreement": {"margin": 0.03, "all methods but RPBE": {"on_each_member's_sign": {"agree": 2, "disagree": 0}, "on_each_pair's_order": {"agree": 1, "disagree": 0}}, "all methods": {"on_each_member's_sign": {"agree": 2, "disagree": 0}, "on_each_pair's_order": {"agree": 0, "disagree": 0, "too_close_to_tell": 1}}, "HSE06-D3(BJ) against r²SCAN+rVV10": {"on_each_member's_sign": {"agree": 2, "disagree": 0}, "on_each_pair's_order": {"agree": 1, "disagree": 0}, "mean_difference": -0.005, "mean_absolute_difference_as_percent_of_the_mean_size": 0.9, "mean_absolute_difference_in_changes_between_members_as_percent_of_their_mean_size": 5.4}, "rev-vdW-DF2 against r²SCAN+rVV10": {"on_each_member's_sign": {"agree": 2, "disagree": 0}, "on_each_pair's_order": {"agree": 1, "disagree": 0}, "mean_difference": -0.025, "mean_absolute_difference_as_percent_of_the_mean_size": 2.2, "mean_absolute_difference_in_changes_between_members_as_percent_of_their_mean_size": 12.5}, "ωB97M-V against r²SCAN+rVV10": {"on_each_member's_sign": {"agree": 2, "disagree": 0}, "on_each_pair's_order": {"agree": 1, "disagree": 0}, "mean_difference": 0.16, "mean_absolute_difference_as_percent_of_the_mean_size": 10.1, "mean_absolute_difference_in_changes_between_members_as_percent_of_their_mean_size": 17.9}, "RPBE against r²SCAN+rVV10": {"on_each_member's_sign": {"agree": 2, "disagree": 0}, "on_each_pair's_order": {"agree": 0, "disagree": 0, "too_close_to_tell": 1}, "mean_difference": 1.02, "mean_absolute_difference_as_percent_of_the_mean_size": 64.5, "mean_absolute_difference_in_changes_between_members_as_percent_of_their_mean_size": 94.6}}}, {"quantity": "the saddle's energy from the gas, in eV", "methods_and_checks": ["Plane-wave PAW DFT on slabs in the DFT code, with no zero-point terms. A learned potential proposed the structures, r²SCAN+rVV10 converged them, and any other method is a single point on those. This sort of step missed our check against measurements. Against 4 measured apparent activation energies, of silanes with silica's OH and of water with Al–CH₃, with zero-point terms added, r²SCAN+rVV10 was off by 0.27 eV on average (31% of their mean size), and too low in 2. On the same structures the error was 0.26 eV (30%) in HSE06-D3(BJ), 0.28 eV (33%) in rev-vdW-DF2, 0.48 eV (56%) in RPBE. Of 5 differences over 0.3 eV between those cases, r²SCAN+rVV10 had the right sign in 3, and was off by 0.45 eV (55%) on average. One reference was measured in supercritical CO₂, and one is our slope through two measured rates. No barrier of a metal precursor, or on a nitride, was checked. As a rough test of energies, one molecule's ligand exchanges in r²SCAN+rVV10 released this share of a whole cycle's measured heat, which includes the film's condensation: 72% for Al₂O₃. RPBE has no dispersion term, so can put a state that dispersion binds, as it does a large adsorbed molecule, far too high. The methods' agreement is therefore also counted without it."], "members": [{"member": "SiH(NMe₂)₃", "note": "Its own record lists a doubt.", "r²SCAN+rVV10": 0.59, "HSE06-D3(BJ)": 0.55, "rev-vdW-DF2": 0.73, "RPBE": 2.6, "ωB97M-V": 0.74}, {"member": "SiMe₃(NMe₂)", "r²SCAN+rVV10": 1.27, "HSE06-D3(BJ)": 1.24, "rev-vdW-DF2": 1.31, "RPBE": 2.63, "ωB97M-V": 1.35}], "agreement": {"margin": 0.03, "all methods but RPBE": {"on_each_member's_sign": {"agree": 2, "disagree": 0}, "on_each_pair's_order": {"agree": 1, "disagree": 0}}, "all methods": {"on_each_member's_sign": {"agree": 2, "disagree": 0}, "on_each_pair's_order": {"agree": 0, "disagree": 0, "too_close_to_tell": 1}}, "HSE06-D3(BJ) against r²SCAN+rVV10": {"on_each_member's_sign": {"agree": 2, "disagree": 0}, "on_each_pair's_order": {"agree": 1, "disagree": 0}, "mean_difference": -0.035, "mean_absolute_difference_as_percent_of_the_mean_size": 3.8, "mean_absolute_difference_in_changes_between_members_as_percent_of_their_mean_size": 1.5}, "rev-vdW-DF2 against r²SCAN+rVV10": {"on_each_member's_sign": {"agree": 2, "disagree": 0}, "on_each_pair's_order": {"agree": 1, "disagree": 0}, "mean_difference": 0.09, "mean_absolute_difference_as_percent_of_the_mean_size": 9.7, "mean_absolute_difference_in_changes_between_members_as_percent_of_their_mean_size": 14.7}, "ωB97M-V against r²SCAN+rVV10": {"on_each_member's_sign": {"agree": 2, "disagree": 0}, "on_each_pair's_order": {"agree": 1, "disagree": 0}, "mean_difference": 0.115, "mean_absolute_difference_as_percent_of_the_mean_size": 12.4, "mean_absolute_difference_in_changes_between_members_as_percent_of_their_mean_size": 10.3}, "RPBE against r²SCAN+rVV10": {"on_each_member's_sign": {"agree": 2, "disagree": 0}, "on_each_pair's_order": {"agree": 0, "disagree": 0, "too_close_to_tell": 1}, "mean_difference": 1.69, "mean_absolute_difference_as_percent_of_the_mean_size": 181.2, "mean_absolute_difference_in_changes_between_members_as_percent_of_their_mean_size": 95.6}}}, {"quantity": "the adsorption energy, in eV", "methods_and_checks": ["Plane-wave PAW DFT on slabs in the DFT code, with no zero-point terms. A learned potential proposed the structures, r²SCAN+rVV10 converged them, and any other method is a single point on those. This sort of step missed our check against measurements. Against 4 measured apparent activation energies, of silanes with silica's OH and of water with Al–CH₃, with zero-point terms added, r²SCAN+rVV10 was off by 0.27 eV on average (31% of their mean size), and too low in 2. On the same structures the error was 0.26 eV (30%) in HSE06-D3(BJ), 0.28 eV (33%) in rev-vdW-DF2, 0.48 eV (56%) in RPBE. Of 5 differences over 0.3 eV between those cases, r²SCAN+rVV10 had the right sign in 3, and was off by 0.45 eV (55%) on average. One reference was measured in supercritical CO₂, and one is our slope through two measured rates. No barrier of a metal precursor, or on a nitride, was checked. As a rough test of energies, one molecule's ligand exchanges in r²SCAN+rVV10 released this share of a whole cycle's measured heat, which includes the film's condensation: 72% for Al₂O₃. RPBE has no dispersion term, so can put a state that dispersion binds, as it does a large adsorbed molecule, far too high. The methods' agreement is therefore also counted without it."], "members": [{"member": "SiH(NMe₂)₃", "note": "Its own record lists a doubt.", "r²SCAN+rVV10": -0.73, "HSE06-D3(BJ)": -0.74, "rev-vdW-DF2": -0.59, "RPBE": 0.53, "ωB97M-V": -0.78}, {"member": "SiMe₃(NMe₂)", "r²SCAN+rVV10": -0.6, "HSE06-D3(BJ)": -0.64, "rev-vdW-DF2": -0.5, "RPBE": 0.36, "ωB97M-V": -0.63}], "agreement": {"margin": 0.03, "all methods but RPBE": {"on_each_member's_sign": {"agree": 2, "disagree": 0}, "on_each_pair's_order": {"agree": 1, "disagree": 0}}, "all methods": {"on_each_member's_sign": {"agree": 0, "disagree": 2}, "on_each_pair's_order": {"agree": 0, "disagree": 1}}, "HSE06-D3(BJ) against r²SCAN+rVV10": {"on_each_member's_sign": {"agree": 2, "disagree": 0}, "on_each_pair's_order": {"agree": 1, "disagree": 0}, "mean_difference": -0.025, "mean_absolute_difference_as_percent_of_the_mean_size": 3.8, "mean_absolute_difference_in_changes_between_members_as_percent_of_their_mean_size": 23.1}, "rev-vdW-DF2 against r²SCAN+rVV10": {"on_each_member's_sign": {"agree": 2, "disagree": 0}, "on_each_pair's_order": {"agree": 1, "disagree": 0}, "mean_difference": 0.12, "mean_absolute_difference_as_percent_of_the_mean_size": 18.0, "mean_absolute_difference_in_changes_between_members_as_percent_of_their_mean_size": 30.8}, "ωB97M-V against r²SCAN+rVV10": {"on_each_member's_sign": {"agree": 2, "disagree": 0}, "on_each_pair's_order": {"agree": 1, "disagree": 0}, "mean_difference": -0.04, "mean_absolute_difference_as_percent_of_the_mean_size": 6.0, "mean_absolute_difference_in_changes_between_members_as_percent_of_their_mean_size": 15.4}, "RPBE against r²SCAN+rVV10": {"on_each_member's_sign": {"agree": 0, "disagree": 2}, "on_each_pair's_order": {"agree": 0, "disagree": 1}, "mean_difference": 1.11, "mean_absolute_difference_as_percent_of_the_mean_size": 166.9, "mean_absolute_difference_in_changes_between_members_as_percent_of_their_mean_size": 230.8}}}, {"quantity": "the reaction energy, in eV", "methods_and_checks": ["Plane-wave PAW DFT on slabs in the DFT code, with no zero-point terms. A learned potential proposed the structures, r²SCAN+rVV10 converged them, and any other method is a single point on those. This sort of step missed our check against measurements. Against 4 measured apparent activation energies, of silanes with silica's OH and of water with Al–CH₃, with zero-point terms added, r²SCAN+rVV10 was off by 0.27 eV on average (31% of their mean size), and too low in 2. On the same structures the error was 0.26 eV (30%) in HSE06-D3(BJ), 0.28 eV (33%) in rev-vdW-DF2, 0.48 eV (56%) in RPBE. Of 5 differences over 0.3 eV between those cases, r²SCAN+rVV10 had the right sign in 3, and was off by 0.45 eV (55%) on average. One reference was measured in supercritical CO₂, and one is our slope through two measured rates. No barrier of a metal precursor, or on a nitride, was checked. As a rough test of energies, one molecule's ligand exchanges in r²SCAN+rVV10 released this share of a whole cycle's measured heat, which includes the film's condensation: 72% for Al₂O₃. RPBE has no dispersion term, so can put a state that dispersion binds, as it does a large adsorbed molecule, far too high. The methods' agreement is therefore also counted without it."], "members": [{"member": "SiH(NMe₂)₃", "note": "Its own record lists a doubt.", "r²SCAN+rVV10": -0.48, "HSE06-D3(BJ)": -0.6, "rev-vdW-DF2": -0.37, "RPBE": 0.28, "ωB97M-V": -0.54}, {"member": "SiMe₃(NMe₂)", "r²SCAN+rVV10": -0.23, "HSE06-D3(BJ)": -0.35, "rev-vdW-DF2": -0.14, "RPBE": 0.4, "ωB97M-V": -0.28}], "agreement": {"margin": 0.03, "all methods but RPBE": {"on_each_member's_sign": {"agree": 2, "disagree": 0}, "on_each_pair's_order": {"agree": 1, "disagree": 0}}, "all methods": {"on_each_member's_sign": {"agree": 0, "disagree": 2}, "on_each_pair's_order": {"agree": 1, "disagree": 0}}, "HSE06-D3(BJ) against r²SCAN+rVV10": {"on_each_member's_sign": {"agree": 2, "disagree": 0}, "on_each_pair's_order": {"agree": 1, "disagree": 0}, "mean_difference": -0.12, "mean_absolute_difference_as_percent_of_the_mean_size": 33.8, "mean_absolute_difference_in_changes_between_members_as_percent_of_their_mean_size": 0.0}, "rev-vdW-DF2 against r²SCAN+rVV10": {"on_each_member's_sign": {"agree": 2, "disagree": 0}, "on_each_pair's_order": {"agree": 1, "disagree": 0}, "mean_difference": 0.1, "mean_absolute_difference_as_percent_of_the_mean_size": 28.2, "mean_absolute_difference_in_changes_between_members_as_percent_of_their_mean_size": 8.0}, "ωB97M-V against r²SCAN+rVV10": {"on_each_member's_sign": {"agree": 2, "disagree": 0}, "on_each_pair's_order": {"agree": 1, "disagree": 0}, "mean_difference": -0.055, "mean_absolute_difference_as_percent_of_the_mean_size": 15.5, "mean_absolute_difference_in_changes_between_members_as_percent_of_their_mean_size": 4.0}, "RPBE against r²SCAN+rVV10": {"on_each_member's_sign": {"agree": 0, "disagree": 2}, "on_each_pair's_order": {"agree": 1, "disagree": 0}, "mean_difference": 0.695, "mean_absolute_difference_as_percent_of_the_mean_size": 195.8, "mean_absolute_difference_in_changes_between_members_as_percent_of_their_mean_size": 52.0}}}]}